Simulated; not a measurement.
{"formula": "Ba2Sn2Sb2P", "space_group": "C2/m", "property": "plasma frequency and Fermi velocity", "method": {"name": "r²SCAN+rVV10", "program": "The DFT code and BoltzTraP2 26.3.1", "known_error": "In our tests on 28 metals, its plasma frequencies missed the measured ones by 13% in the median and were mostly too high, most of all in the magnets Fe and FeSn, at 1.7 and 2.6 times the measured."}, "notes": ["BoltzTraP2 interpolated the bands from 264 irreducible k-points. The sums over the Fermi surface are at 300 K, without spin–orbit coupling. The plasma frequency is Drude's, unscreened. All electrons are taken to have one mean free path λ, which isn't calculated. Correlations that make electrons heavier are left out."], "structure": {"cell": {"a": 13.092, "b": 4.237, "c": 9.517, "beta": 119.26}, "sites": [["Ba", "4i", 0.4569, 0, 0.7184], ["Sn", "4i", 0.2255, 0, 0.1176], ["Sb", "4i", 0.1662, 0, 0.6465], ["P", "2a", 0, 0, 0]], "relaxed_in": "r²SCAN+rVV10", "starting_structure": "a calculated one from the Alexandria database"}, "values": {"plasma_frequency_eV": 2.15, "rms_fermi_velocity_1e5_m_per_s": 4.7, "resistivity_times_mean_free_path_1e-16_ohm_m2": 56.5, "lowest_plasma_frequency_eV": 1.48, "highest_plasma_frequency_eV": 2.68, "resistivity_times_mean_free_path_along_best_axis_1e-16_ohm_m2": 36.3, "resistivity_times_mean_free_path_along_worst_axis_1e-16_ohm_m2": 98.0}, "ground_state": {"method": "r²SCAN+rVV10", "program": "dft", "energy_above_hull_meV_per_atom": 60, "magnetic_order": "none"}, "notes_on_the_results": {"notes": ["The plasma frequency is 2.68 eV along b, 2.12 at 5° from the normal to the bc plane and 1.48 at 5° from c, with a root mean square of 2.15. On their own k-mesh, these sums have 0.26 states per eV and atom at the Fermi level.", "The resistivity times λ is 36.3 × 10⁻¹⁶ Ω m² along b, 65.2 at 8° from the normal to the bc plane and 98.0 at 8° from c, with a harmonic mean of 56.5."]}, "run_times": {"this_property": ["r²SCAN+rVV10 single point with band energies, 3 runs (7 atoms, 200 k-points): from 9 s (bands at 88 k-points) to 13 s (bands at 320 k-points) on 16 vCPUs (AMD EPYC), summing to 35 s.", "BoltzTraP2, band interpolation and Boltzmann transport, 2 runs (7 atoms, 4 bands): 3 s (88 irreducible k-points) and 3 s (264 irreducible k-points) on 4 vCPUs (AMD EPYC).", "Together these used 9.7 vCPU-minutes."]}}